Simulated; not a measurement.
{"material": "amorphous SiO₂/largely crystalline HfO₂ with an oxide layer of 75% Ba and 25% Tb", "family": "dipole layers between amorphous silica and largely crystalline hafnia", "design": {"dopant": "Tb", "codopant": "Ba", "share": 75}, "added_cations_1e14_per_cm2": {"Ba": 5.44, "Tb": 1.81}, "method": "Learned potentials made this structure. NEP89 quenched the two films, and PET-MAD relaxed them, and then, with every mass set to 25 u, melted the middle of the stack at 5000 K, held it at 3200 K for 4.5 ps, cooled it to 1400 K in 9 ps and then to 100 K, and relaxed it. r²SCAN in our DFT code at 500 eV (PAW, Γ point, dipole correction) then relaxed it for up to 12 steps, towards 0.12 eV/Å. Atoms tagged 0 stayed where the potentials put them, and those tagged 2 moved as one body. The undoped stacks' and crystalline oxides' values were calculated beforehand in our DFT code, with the same PAW files. A threshold shift is the vacuum step of a blank, which is the same stack with a layer of HfO₂, less this stack's. The learned potential is poor for open 4f shells, so it melted Y in place of Tb, and only the DFT relaxation tells the two apart. There Tb is trivalent, with its 4f electrons held in the core, so their levels are left out of the gap.", "check_against_measurements": "This method missed its check: for six elements, differences between mean shifts were 0.32 V off, where 0.25 was allowed and predicting no change gives 0.44. That supports a large change's direction, and not its size. The other quantities are unchecked. No measured shift was compared for Ba. No measured shift was compared for Tb.", "limits": "There is no silicon channel, gate metal or fixed charge, and the layer was put at the interface by hand. The potentials have no explicit long-range electrostatics. PET-MAD's energies favour large dipoles more than r²SCAN's do, so it probably exaggerates differences between layers. The slab's free faces can set its gap. The melt's height is fixed by an assumed volume for each oxide, which the added thickness mostly repeats.", "note": "This is one small glass. Its step scatters from glass to glass by 0.6 to 1.2 V, depending on the layer, so only the mean of many is a prediction. A state's shares are as our DFT code divides it among the atoms, and another division would give other shares.", "caution": "Some of these results are doubtful; see the notes after them.", "zero_of_the_shifts": "The blank only adds HfO₂ to HfO₂, which should shift nothing, yet its vacuum step lies 0.26 ± 0.05 V from that of the stack with no layer, for an unknown cause. So the zero of these shifts is unsure by about that much, and those from the blank were mostly more negative than the measured ones.", "threshold_shift_of_all_cells_V": {"mean": -1.059, "standard_error": 0.084, "cells": 127, "mean_from_the_stack_with_no_layer": -0.798}, "r2SCAN": {"vacuum_step_hafnia_less_silica_eV": 0.523, "slab_gap_eV": 4.103, "highest_filled_state_shares": {"O": 0.95, "Si": 0.0, "Hf": 0.05, "Ba": 0.0, "Tb": 0.0}, "lowest_empty_state_shares": {"O": 0.7, "Si": 0.27, "Hf": 0.0, "Ba": 0.02, "Tb": 0.01}, "threshold_shift_V": -0.977, "largest_force_left_eV_per_angstrom": 1.146, "dopants": {"Ba": {"effective_coordination_number": 6.32, "oxygen_bond_angstrom": 2.722, "share_of_its_oxygens_on_Si": 0.52, "share_of_its_oxygens_on_Hf": 0.55}, "Tb": {"effective_coordination_number": 5.13, "oxygen_bond_angstrom": 2.246, "share_of_its_oxygens_on_Si": 0.64, "share_of_its_oxygens_on_Hf": 0.45}}, "Si_O_Si_bridges": 43, "oxygens_on_one_Si": 10, "O_O_bonds": 0}, "structure_from_the_learned_potentials": {"cell_angstrom": [10.5, 10.5, 30.0], "elements": "O O Si Si Si O O O Si O O Si O O Si O Si O Si Si O O O O O Si O Si O O O O Si O Si Si O O Si O O O O Si O O O O O O Si O O Si O O O O O O Si O Si O Si Si O O O Si Si O O O O O O O Hf O O Hf O Hf O Hf Hf O Hf O Hf Hf O O Hf O O O Hf O O O O O O Hf O O Hf O O Hf O O Hf O Hf O Hf O Hf Hf Hf O Hf O Hf O O O Hf O O O O O O O O O Hf O O Hf Ba Tb Ba O O O Ba O O Ba O Ba O O Tb Ba O", "tags": "11100011100110011011101000011110000000100010011110101111001111101011100022111121112122111221121122212221122111211111211112212211121212112211111211111111111111111", "positions_angstrom": [[6.624, 0.942, 11.035], [10.121, 0.981, 10.226], [0.698, 6.662, 11.184], [5.177, 0.056, 7.024], [10.236, 8.836, 7.41], [8.065, 0.122, 8.723], [5.976, 5.362, 13.484], [2.499, 10.019, 10.458], [8.663, 2.795, 12.864], [1.141, 4.42, 7.803], [4.697, 5.555, 5.843], [4.11, 2.673, 15.757], [9.783, 3.09, 11.677], [2.021, 5.082, 5.438], [1.091, 3.98, 6.237], [1.232, 8.142, 11.582], [7.52, 0.085, 12.137], [6.965, 6.523, 6.986], [9.233, 10.236, 9.783], [4.851, 5.188, 9.584], [1.085, 6.283, 9.643], [5.476, 10.496, 8.587], [8.093, 6.896, 9.358], [4.266, 1.364, 6.625], [8.49, 2.088, 6.994], [3.159, 6.142, 5.969], [2.283, 10.496, 5.653], [5.41, 0.375, 10.131], [1.202, 5.565, 12.246], [1.749, 2.217, 10.527], [5.102, 6.791, 9.688], [9.384, 10.019, 6.614], [2.674, 8.983, 6.167], [4.204, 9.258, 6.744], [2.622, 1.268, 6.637], [8.585, 3.684, 6.65], [8.774, 4.814, 7.831], [2.877, 6.382, 7.556], [2.598, 1.01, 9.791], [6.706, 0.15, 6.417], [2.934, 7.616, 5.285], [1.292, 8.655, 6.998], [0.838, 1.27, 12.754], [8.154, 0.487, 7.145], [1.854, 2.555, 6.058], [8.559, 9.692, 11.169], [3.255, 4.804, 9.549], [8.527, 1.146, 12.97], [5.364, 4.487, 10.982], [9.471, 7.399, 7.217], [6.521, 4.625, 12.206], [7.084, 4.106, 6.059], [6.75, 7.514, 11.527], [0.35, 1.867, 11.377], [7.101, 3.143, 12.546], [5.206, 9.409, 10.74], [10.009, 3.853, 5.804], [5.543, 4.683, 8.207], [2.662, 9.576, 13.137], [9.59, 6.967, 11.504], [8.068, 6.727, 10.951], [7.834, 5.22, 11.444], [2.658, 8.921, 11.691], [2.164, 1.002, 8.197], [5.255, 7.827, 10.94], [2.068, 5.464, 8.619], [3.185, 3.762, 15.028], [4.149, 1.425, 10.202], [6.877, 9.752, 13.294], [8.352, 6.4, 7.849], [6.032, 5.204, 6.733], [10.206, 9.215, 8.99], [9.359, 3.321, 23.07], [1.854, 10.182, 22.452], [8.102, 1.835, 17.426], [0.416, 0.808, 18.81], [8.818, 10.194, 19.984], [1.51, 6.624, 18.483], [3.296, 8.582, 22.9], [0.502, 8.695, 20.061], [7.64, 4.593, 21.091], [5.101, 9.392, 18.221], [9.938, 8.666, 24.715], [5.841, 3.545, 21.435], [1.884, 1.587, 24.377], [3.065, 1.546, 22.714], [3.531, 1.785, 19.164], [5.048, 5.636, 21.698], [8.914, 1.622, 19.23], [4.113, 3.364, 22.866], [8.671, 1.403, 22.866], [0.363, 7.011, 16.742], [7.562, 7.094, 19.747], [6.795, 4.738, 23.611], [5.843, 0.094, 21.881], [2.08, 3.291, 18.957], [9.75, 7.016, 22.829], [7.197, 7.729, 24.642], [5.921, 6.602, 23.69], [4.604, 1.499, 21.052], [9.864, 10.157, 22.575], [1.489, 3.538, 22.577], [1.965, 8.634, 24.53], [6.773, 2.01, 22.43], [5.353, 1.0, 18.255], [0.611, 6.908, 24.29], [1.708, 6.797, 22.592], [4.9, 3.485, 19.458], [5.716, 7.345, 20.644], [10.302, 5.441, 20.746], [1.877, 5.013, 24.6], [0.507, 0.049, 20.804], [3.334, 2.245, 17.131], [0.86, 5.301, 15.841], [8.593, 8.569, 18.766], [5.942, 9.44, 20.238], [8.704, 5.225, 22.831], [1.855, 8.355, 16.282], [0.936, 3.615, 20.514], [2.435, 5.088, 20.825], [1.469, 6.923, 20.454], [3.008, 5.158, 22.891], [0.496, 3.37, 24.271], [4.38, 1.384, 14.789], [8.367, 8.525, 23.237], [9.88, 1.405, 24.558], [1.299, 9.869, 17.617], [9.821, 3.515, 19.081], [2.052, 1.594, 20.856], [7.364, 10.319, 23.234], [6.386, 2.817, 18.093], [9.9, 5.196, 24.611], [4.852, 9.228, 16.259], [5.381, 8.373, 22.453], [7.386, 7.009, 22.23], [3.209, 7.968, 20.996], [3.926, 6.749, 23.952], [4.292, 0.006, 23.138], [7.12, 9.118, 17.649], [9.889, 1.8, 21.168], [8.595, 5.241, 19.38], [4.903, 7.416, 18.795], [7.221, 2.343, 19.934], [0.672, 10.255, 24.164], [6.819, 0.417, 15.542], [3.258, 10.027, 15.12], [0.705, 2.867, 16.651], [3.091, 10.226, 18.622], [7.228, 4.674, 18.027], [9.59, 7.114, 14.997], [10.466, 9.607, 13.782], [1.391, 0.428, 15.985], [10.006, 8.977, 17.348], [3.555, 5.278, 17.93], [9.157, 3.575, 14.186], [3.224, 3.528, 12.562], [3.795, 7.71, 11.676], [9.285, 6.606, 17.994], [10.341, 5.404, 13.974], [7.013, 6.181, 15.786], [5.559, 3.283, 16.256]]}, "structure_after_r2SCAN": {"cell_angstrom": [10.5, 10.5, 30.0], "elements": "O O Si Si Si O O O Si O O Si O O Si O Si O Si Si O O O O O Si O Si O O O O Si O Si Si O O Si O O O O Si O O O O O O Si O O Si O O O O O O Si O Si O Si Si O O O Si Si O O O O O O O Hf O O Hf O Hf O Hf Hf O Hf O Hf Hf O O Hf O O O Hf O O O O O O Hf O O Hf O O Hf O O Hf O Hf O Hf O Hf Hf Hf O Hf O Hf O O O Hf O O O O O O O O O Hf O O Hf Ba Tb Ba O O O Ba O O Ba O Ba O O Tb Ba O", "tags": "11100011100110011011101000011110000000100010011110101111001111101011100022111121112122111221121122212221122111211111211112212211121212112211111211111111111111111", "positions_angstrom": [[6.511, 0.859, 11.042], [10.022, 0.89, 10.353], [0.602, 6.678, 11.144], [5.177, 0.056, 7.024], [10.236, 8.836, 7.41], [8.065, 0.122, 8.723], [5.65, 5.101, 13.276], [2.41, 9.899, 10.389], [8.546, 2.648, 12.843], [1.141, 4.42, 7.803], [4.697, 5.555, 5.843], [2.859, 3.126, 15.443], [9.822, 2.969, 11.831], [2.021, 5.082, 5.438], [1.091, 3.98, 6.237], [1.143, 8.118, 11.669], [7.408, -0.026, 12.098], [6.965, 6.523, 6.986], [9.178, 10.165, 9.804], [4.81, 5.159, 9.538], [1.096, 6.338, 9.602], [5.476, 10.496, 8.587], [7.98, 6.831, 9.345], [4.266, 1.364, 6.625], [8.49, 2.088, 6.994], [3.159, 6.142, 5.969], [2.283, 10.496, 5.653], [5.307, 0.316, 10.132], [1.042, 5.499, 12.12], [1.667, 2.051, 10.645], [4.975, 6.759, 9.669], [9.384, 10.019, 6.614], [2.674, 8.983, 6.167], [4.204, 9.258, 6.744], [2.622, 1.268, 6.637], [8.585, 3.684, 6.65], [8.774, 4.814, 7.831], [2.877, 6.382, 7.556], [2.521, 0.915, 9.818], [6.706, 0.15, 6.417], [2.934, 7.616, 5.285], [1.292, 8.655, 6.998], [0.712, 0.973, 12.885], [8.154, 0.487, 7.145], [1.854, 2.555, 6.058], [8.406, 9.565, 11.106], [3.221, 4.735, 9.519], [8.422, 1.023, 12.881], [5.39, 4.353, 10.799], [9.471, 7.399, 7.217], [6.422, 4.479, 12.088], [7.084, 4.106, 6.059], [6.62, 7.442, 11.496], [0.304, 1.673, 11.535], [7.03, 3.022, 12.405], [5.08, 9.34, 10.691], [10.009, 3.853, 5.804], [5.543, 4.683, 8.207], [2.719, 9.667, 13.1], [9.496, 7.015, 11.372], [7.967, 6.691, 10.948], [7.769, 5.206, 11.524], [2.57, 8.906, 11.741], [2.164, 1.002, 8.197], [5.12, 7.772, 10.94], [2.068, 5.464, 8.619], [1.932, 4.114, 14.538], [4.059, 1.362, 10.193], [6.812, 9.608, 13.258], [8.352, 6.4, 7.849], [6.032, 5.204, 6.733], [10.206, 9.215, 8.99], [7.954, 3.404, 22.816], [0.448, 10.264, 22.198], [6.691, 1.906, 17.168], [-0.985, 0.752, 18.536], [7.371, 10.268, 19.721], [0.269, 6.943, 18.333], [1.891, 8.664, 22.646], [-1.099, 8.698, 19.902], [6.244, 4.679, 20.834], [3.772, 9.543, 17.938], [8.533, 8.748, 24.461], [4.448, 3.657, 21.216], [0.479, 1.669, 24.122], [1.66, 1.628, 22.46], [2.189, 1.843, 18.949], [3.658, 5.757, 21.428], [7.5, 1.664, 18.993], [2.708, 3.446, 22.612], [7.266, 1.485, 22.612], [-0.829, 6.927, 16.594], [6.238, 7.176, 19.464], [5.39, 4.82, 23.357], [4.44, 0.186, 21.648], [0.78, 3.293, 18.682], [8.345, 7.098, 22.575], [5.792, 7.811, 24.388], [4.516, 6.684, 23.436], [3.19, 1.581, 20.79], [8.459, 10.239, 22.321], [0.084, 3.62, 22.323], [0.56, 8.716, 24.276], [5.363, 2.095, 22.175], [3.965, 1.164, 18.0], [-0.795, 6.99, 24.036], [0.302, 6.88, 22.338], [3.54, 3.594, 19.23], [4.385, 7.481, 20.382], [8.927, 5.501, 20.52], [0.472, 5.095, 24.346], [-0.906, 0.096, 20.544], [1.977, 2.27, 16.52], [0.036, 5.169, 16.223], [7.303, 8.631, 18.509], [4.561, 9.565, 19.993], [7.299, 5.308, 22.577], [0.533, 8.313, 15.99], [-0.393, 3.658, 20.258], [1.034, 5.168, 20.549], [0.034, 7.04, 20.271], [1.602, 5.241, 22.637], [-0.909, 3.452, 24.017], [3.519, 2.033, 14.396], [6.962, 8.607, 22.982], [8.475, 1.487, 24.304], [0.035, 9.794, 17.315], [8.488, 3.542, 18.882], [0.648, 1.675, 20.602], [5.958, 10.401, 22.98], [5.004, 2.937, 17.876], [8.495, 5.278, 24.357], [3.45, 9.738, 16.01], [3.976, 8.456, 22.199], [5.985, 7.111, 21.959], [1.744, 8.127, 20.751], [2.521, 6.831, 23.698], [2.887, 0.088, 22.884], [5.798, 9.214, 17.398], [8.494, 1.844, 20.909], [7.281, 5.314, 19.188], [3.572, 7.587, 18.538], [5.833, 2.426, 19.684], [-0.733, 10.337, 23.91], [5.691, 0.297, 15.27], [2.07, 10.872, 14.77], [-0.759, 2.722, 16.665], [1.739, 10.343, 18.392], [6.037, 4.676, 17.799], [8.988, 6.7, 14.646], [9.778, 9.088, 13.771], [0.028, 0.401, 15.745], [8.702, 8.936, 17.061], [2.222, 5.439, 17.787], [8.886, 3.436, 14.194], [3.151, 3.732, 12.293], [3.678, 7.641, 11.685], [7.951, 6.588, 17.682], [10.406, 5.053, 14.033], [6.212, 5.941, 15.625], [4.044, 3.94, 16.246]]}, "notes_on_the_results": {"known_limit": "Where our DFT code holds a lanthanide's 4f shell in the core, it uses pslibrary's PAW files with an added f projector. That projector was set by agreement with VASP, so a repeat in VASP isn't wholly independent. "}, "run_times": ["melt and quench of 2 cells with the learned potential PET-MAD, 64 runs (161 atoms): 2,252 to 5,806 s each on 4 vCPUs (AMD EPYC, Intel Xeon).", "r²SCAN relaxation in our DFT code, 127 runs (161 atoms): 147 to 1,047 s each on 16 vCPUs (AMD EPYC, Intel Xeon).", "HSE06 single point in our DFT code, 4 runs (161 atoms): 501 to 868 s each on 16 vCPUs (AMD EPYC, Intel Xeon)."]}